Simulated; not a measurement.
{"fragment": "CO2", "formula": "CO2", "face": "Ru(10-15)", "about": "Part of a network of reactions for the thermal atomic layer deposition of Ru on itself. The slab was cut from the crystal at rev-vdW-DF2's lattice (a = 2.711, c = 4.276 Å), and is 7.2 Å thick, with its lowest 50% of atoms held. It has narrow (0001) terraces, between steps of both close-packed sorts. In rev-vdW-DF2's tests of this slab with Cl, CO and an adatom, a finer k-mesh than the energies' moved an energy of adsorption by up to 0.01 eV (0.6%), a wider cell (where the site was the same) by 0.01 eV (0.6%), and more held layers by 0.13 eV (7.0%), where the percentages are of those energies' mean size.", "method": "Plane-wave PAW DFT. rev-vdW-DF2 made the structures and vibrations, from starts that learned potentials proposed, and r²SCAN+rVV10, optB88-vdW and RPBE are single points on those structures. optB88-vdW is close kin to rev-vdW-DF2, so their agreement shows little, and RPBE has no dispersion, so it binds large fragments too weakly. A star marks what is adsorbed. Each fragment is alone in its cell on a clean face, where a film that grows is crowded and rough. Energies are electronic, with no zero-point energy unless they say so. The slab is Ru80, with its lowest 40 atoms held, in a cell of 1.35 nm² by 22.5 Å, with a dipole correction. Its k-mesh is 2×2 shifted for structures and 3×3 for energies, which are extrapolated from a Gaussian smearing of 0.2 eV. Each energy had a search for lower electronic states. rev-vdW-DF2's also tested for a magnet, and the other methods have spin only where it found one. Free molecules and solids were relaxed in rev-vdW-DF2 too, in cells and meshes of their own, and each method has one cutoff for them and the slab. Atoms count as bonded within 1.22 times the sum of their covalent radii plus 0.1 Å, and hollows of different stacking aren't told apart. Wavenumbers are with the slab held still, so by the reduced mass the stretch of a bond to one of its atoms is too low, by up to about half where that atom is much the lighter.", "search": "The learned potential PET-MAD relaxed 112 starts, which were made by docking it at random sites. It then tried 64 changes to the lowest. Another learned potential relaxed 144 more starts. DFT relaxed 5 of the proposed structures.", "known_errors": ["Against 9 binding energies of H, O and small molecules on Ru, Rh and Ir, derived from measurements, the mean absolute error was 0.33 eV (29% of the mean size) in rev-vdW-DF2, 0.49 (43%) in r²SCAN+rVV10, 0.33 (29%) in optB88-vdW and 0.29 (25%) in RPBE. In rev-vdW-DF2, all of them were too strong. RPBE's error is mostly that of NH₃ and two alkanes, which it binds too weakly or not at all. In rev-vdW-DF2, 7 differences between them of over 0.2 eV (0.61 on average) were 25% off, and 100% had the right sign. So rev-vdW-DF2 missed our pass mark (0.2 eV and 25%, with differences under 50% off and 85% right in sign). Trends between faces are barely tested. No measured case had a halogen, a precursor or a large ligand, or was on Mo or a compound.", "A random 75 early fragments were searched again, about three times as hard and from another seed. In rev-vdW-DF2 that found a state over 0.1 eV lower (3% of a mean formation energy) in 6 of them, by at most 0.8 eV. The larger ones among them had had about 50 to 65 starts on PET-MAD, where later ones have 112."], "adsorption_energy_eV": {"reaction": "CO2(g) → CO2*", "rev-vdW-DF2": -1.19, "r²SCAN+rVV10": -1.48, "optB88-vdW": -1.13, "RPBE": -0.19, "range": "1.29 eV, 129% of their mean size (0.35 eV without RPBE)", "signs": "agree"}, "formation_energy_eV": {"reaction": "2 H2O(g) + CH4(g) → CO2* + 4 H2(g)", "rev-vdW-DF2": 0.79, "r²SCAN+rVV10": 0.84, "optB88-vdW": 0.74, "RPBE": 1.83, "range": "1.09 eV, 104% of their mean size (0.10 eV without RPBE)", "signs": "agree"}, "desorption": {"about": "Whole, by detailed balance with an ideal gas, assuming that every collision sticks with no barrier, on 15 sites a nm². It may react sooner. The adsorbate's atoms vibrate harmonically on a rigid slab, with imaginary modes and those under 50 cm⁻¹ raised to that, which understates the entropy of what is loosely bound.", "°C": [200, 300, 400], "rev-vdW-DF2_zero_point_change_on_adsorbing_eV": -0.02, "free_energy_of_adsorption_at_10_Pa_eV": {"rev-vdW-DF2": [-0.03, 0.22, 0.46], "r²SCAN+rVV10": [-0.32, -0.07, 0.17], "optB88-vdW": [0.03, 0.28, 0.52]}, "log10_rate_constant_per_s": {"rev-vdW-DF2": [3.8, 6.0, 7.5], "r²SCAN+rVV10": [0.7, 3.4, 5.3], "optB88-vdW": [4.4, 6.5, 7.9], "range": [3.7, 3.1, 2.6]}, "unbound_at_this_structure_or_too_weakly_bound_for_a_rate_in": ["RPBE"]}, "in_rev-vdW-DF2": {"bonded": "O to 1 Ru; C to 1 Ru; O to 2 Ru", "bonds_to_the_slab_Å": {"O1–Ru(s)": [2.14], "C2–Ru(s)": [2.08], "O3–Ru(s)": [2.13, 2.21]}, "own_bonds_Å": {"O1–C2": 1.27, "C2–O3": 1.34}, "bader_charge_e": -0.96, "bader_charges_e": {"O1": -1.07, "C2": 1.16, "O3": -1.04}, "work_function_eV": {"clean": 4.87, "with_it": 5.04}, "d_band_centre_of_the_bonded_atoms_when_clean_eV": -1.43, "largest_move_of_a_slab_atom_Å": 0.12, "wavenumbers_cm-1": "120 181 253 329 346 413 712 995 1331", "poses_and_their_eV_above_it_on_the_structures_mesh": [["O to 1 Ru; C to 1 Ru; O to 2 Ru", 0.0], ["O to 2 Ru; C to 1 Ru; O to 1 Ru", 0.0], ["O to 1 Ru (×2); C to 1 Ru", 0.04], ["O to 1 Ru (×2); C to 2 Ru", 0.29]], "structure_Å": "O1 0.00 0.00 1.06; C2 1.05 0.39 0.46; O3 2.23 0.28 1.10; Ru(s) -1.13 -0.20 -0.74; Ru(s) 0.98 1.37 -1.37; Ru(s) 3.55 -1.04 -0.10; Ru(s) 3.31 1.65 -0.12"}, "run_times": ["a search for a fragment's poses with the learned potential PET-MAD (83 atoms): 687 s on 16 vCPUs (Intel Xeon).", "relaxations with a learned potential, and not DFT (83 atoms): 20 s on one shared H100.", "rev-vdW-DF2 relaxation of a slab, 6 runs (80 to 83 atoms): 45 to 277 s each on 16 vCPUs (AMD EPYC, Intel Xeon).", "rev-vdW-DF2 single point on a slab, with a search for lower electronic states, 4 runs (80 to 83 atoms): 29 to 1,070 s each on 16 vCPUs (AMD EPYC, Intel Xeon).", "r²SCAN+rVV10 single point on a slab, with a search for lower electronic states, 2 runs (80 to 83 atoms): 156 to 333 s each on 16 vCPUs (AMD EPYC, Intel Xeon).", "optB88-vdW single point on a slab, with a search for lower electronic states, 2 runs (80 to 83 atoms): 54 to 87 s each on 16 vCPUs (AMD EPYC).", "RPBE single point on a slab, with a search for lower electronic states, 2 runs (80 to 83 atoms): 37 to 67 s each on 16 vCPUs (AMD EPYC).", "rev-vdW-DF2 force constants of an adsorbate by finite differences in the DFT code (83 atoms): 889 s on 16 vCPUs (Intel Xeon)."]}